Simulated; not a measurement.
{"formula": "Ca5LaZn6", "space_group": "Cmmm", "property": "Bader charges", "method": {"name": "r²SCAN, with Bader's analysis of the density", "program": "our DFT code", "known_error": "In our tests on over 100 crystals, our DFT code's and VASP's mean charges of an element differed by 0.01 e in the median, and by about 0.3 e at most, in perchlorates, where our DFT code's match a calculation with all the electrons."}, "notes": ["A Bader charge is not an oxidation state: in a salt it's usually smaller, and in an alloy it also counts how the atoms share the space.", "Our own script averages the atoms' charges, and gives any maximum of the density on a bond between two like atoms of a non-metal or metalloid to those atoms.", "Electrons between the atoms, as in an electride, count as an atom's unless the density has a maximum there."], "values": {"mean_charges_e": {"Ca": 1.29, "La": 1.12, "Zn": -1.26}, "mean_basin_volumes_Å3": {"Ca": 15.5, "La": 25.9, "Zn": 32.4}}, "structure": {"cell": {"a": 5.199, "b": 15.562, "c": 7.351}, "sites": [["Ca", "2a", 0, 0, 0], ["Ca", "4i", 0, 0.3349, 0], ["Ca", "4j", 0, 0.3309, 0.5], ["La", "2d", 0, 0, 0.5], ["Zn", "4l", 0, 0.5, 0.2559], ["Zn", "8n", 0, 0.1676, 0.2495]], "relaxed_in": "r²SCAN", "starting_structure": "a calculated one from the Alexandria database"}, "ground_state": {"method": "r²SCAN", "program": "our DFT code", "energy_above_hull_meV_per_atom": 20, "magnetic_order": "none"}, "run_times": {"this_property": ["Our DFT code, r²SCAN single point with Bader charges (12 atoms, 320 k-points): 18 s on 16 vCPUs (AMD EPYC)."]}}